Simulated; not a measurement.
{"formula": "Ni5AlSe2", "space_group": "I4/mmm", "property": "one free layer's structure and bands, and the energy to peel it off the crystal", "method": {"name": "r²SCAN+rVV10", "program": "dft", "known_error": "Layers with moments or a Hubbard U are all but untested against measurement, and in our tests of r²SCAN+rVV10 on others its exfoliation energies lay within the wide scatter of measurements for three crystals and 35% under the one measurement for a fourth, and of gapless layers only graphene has been compared, whose work function it put 0.3 eV too low."}, "notes": ["The layer's values leave out spin–orbit coupling.", "The free layer keeps the order of spins that it has within the crystal, and no other was tried.", "r²SCAN can give a metal moments that the real one lacks, so the layer's may be false, and so may the bands that it has with them.", "The shortest contact between the crystal's layers is Se–Se.", "The layer was relaxed with about 14 Å of vacuum between its images, keeping its symmetry, and wasn't tested for distortions or unstable vibrations. Its cell is converged to about 0.3% by its stress, with any steps made between relaxations in fixed cells.", "The space group and the ground state are the bulk crystal's, as are the sizes of the errors in the later notes, though their warnings about the method hold for the layer too."], "caution": "The crystal's structure or ground state is in some doubt; see the notes after the results.", "values": {"exfoliation_energy_meV_per_Å2": 26.9, "exfoliation_energy_meV_per_atom": 42, "layer_band_gap_eV": 0.0, "layer_states_at_fermi_level_per_eV_per_atom": 0.34, "layer_work_function_eV": 4.96, "layer_magnetic_order": "antiferromagnetic", "layer_thickness_between_outermost_nuclei_Å": 6.49, "layer_strain_when_freed_percent": -0.4, "layer_spacing_in_the_crystal_Å": 9.15, "shortest_contact_between_layers_Å": 3.68}, "structure": {"free_layer": {"layer_group_in_its_standard_setting": "p4/mmm", "cell": {"a": 3.535, "b": 3.535, "gamma": 90.0}, "columns": ["element", "x", "y", "height_Å", "moment_within_its_sphere_μB"], "atoms": [["Ni", 0.0, 0.5, -1.756, -0.2], ["Ni", 0.5, 0.0, -1.756, -0.2], ["Ni", 0.0, 0.0, 0.0, 0.0], ["Ni", 0.0, 0.5, 1.756, 0.2], ["Ni", 0.5, 0.0, 1.756, 0.2], ["Al", 0.5, 0.5, 0.0, 0.0], ["Se", 0.0, 0.0, -3.244, -0.01], ["Se", 0.0, 0.0, 3.244, 0.01]], "relaxed_in": "r²SCAN+rVV10"}, "bulk_crystal": {"cell": {"a": 3.548, "c": 18.292}, "sites": [["Ni", "2a", 0, 0, 0], ["Ni", "8g", 0, 0.5, 0.0955], ["Al", "2b", 0, 0, 0.5], ["Se", "4e", 0, 0, 0.1763]], "relaxed_in": "r²SCAN+rVV10", "starting_structure": "a guess, made by putting other elements into another crystal's structure, and relaxing or resizing it with learned potentials"}}, "ground_state": {"method": "r²SCAN+rVV10", "program": "dft", "energy_above_hull_meV_per_atom": 0, "magnetic_order": "antiferromagnetic", "kind_of_order_is_decided_in_this_method": false}, "notes_on_the_results": {"notes": ["The remaining notes are on the crystal's structure and ground state.", "The magnetic order is undecided, since the lowest states are too close to rank with confidence. Only some starts reach its moments, and DFT often gives such a metal moments that the real one lacks, so this one's may not be real."]}, "run_times": {"this_property": ["r²SCAN+rVV10 single point, 2 runs (8 atoms, 2,048 k-points, spin-polarised): 65 s to 2.4 min each on 16 vCPUs (AMD EPYC).", "r²SCAN+rVV10 single point, 2 runs (8 atoms, 256 k-points, spin-polarised, cell with vacuum): 45 to 49 s each on 4 vCPUs (AMD EPYC).", "r²SCAN+rVV10 relaxation in a fixed cell, 3 runs (8 atoms, 256 k-points, spin-polarised, cell with vacuum): from 18 s (3 steps) to 21 s (4 steps) on 16 vCPUs (AMD EPYC), summing to 58 s.", "r²SCAN+rVV10 single point with band energies (8 atoms, 256 k-points, bands at 100 k-points, spin-polarised, cell with vacuum): 27 s on 16 vCPUs (AMD EPYC).", "Together these used 84 vCPU-minutes."]}}